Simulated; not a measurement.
{"formula": "Cu2PdF6", "space_group": "C2/c", "property": "electric field gradients and quadrupole couplings", "method": {"name": "r²SCAN+U (U = 3 eV on Cu)", "program": "dft", "known_error": "In our tests on 74 crystals, none a known magnet or with a U, 83 quadrupole couplings lay typically 10% from the measured ones, but small ones can be far off, and in four salts with nearly degenerate d orbitals Fe's Mössbauer splittings were mostly 1.6 to 3 times too large."}, "notes": ["The gradients are for atoms at rest. Vzz is the tensor's principal value of largest size. A coupling is the size of eQVzz/h, for the isotope's tabulated quadrupole moment Q (Stone, IAEA, INDC(NDS)-0833, 2021). A site's number counts its element's sites in the structure's order.", "The gradients are those of the magnetic state, whose order, uneven filling of the orbitals or slight distortion can give a site a gradient or an asymmetry that the structure's symmetry forbids. Where it makes a site's atoms differ, the largest is given. An NQR line leaves out the hyperfine field of that order, which would split it.", "The remaining notes are on the crystal's structure and ground state.", "In our tests on five chlorides and bromides, the gap in r²SCAN with a U was up to 1.5 eV too narrow. We have tested no fluoride, whose gap may be several eV too narrow.", "r²SCAN+U can choose the wrong magnetic order, or give one to a crystal that really has none.", "Where Cu is beyond divalent, the gap and the moments can be false: r²SCAN with a U gave both to LaCuO₃, whose films are paramagnetic metals (Wang et al., arXiv:2504.07369, 2025)."], "caution": "The crystal's structure or ground state is in some doubt; see the notes after the results.", "values": {"sites": {"Cu": {"Vzz_1e21_V_per_m2": -19.3, "asymmetry": 0.33, "Vzz_axis": "at 86° to its shortest bond (to F)", "isotope": "63Cu", "quadrupole_coupling_size_MHz": 103, "highest_NQR_line_MHz": 52.2}, "Pd": {"Vzz_1e21_V_per_m2": null}, "F1": {"Vzz_1e21_V_per_m2": -8.18, "asymmetry": 0.68}, "F2": {"Vzz_1e21_V_per_m2": 14.2, "asymmetry": 0.56}, "F3": {"Vzz_1e21_V_per_m2": 16.3, "asymmetry": 0.44}}}, "structure": {"cell": {"a": 9.18, "b": 9.107, "c": 6.741, "beta": 115.09}, "sites": [["Cu", "8f", 0.1296, 0.1011, 0.1425], ["Pd", "4e", 0, 0.451, 0.25], ["F", "8f", 0.1003, 0.0708, 0.4622], ["F", "8f", 0.1444, 0.3929, 0.7318], ["F", "8f", 0.14, 0.3041, 0.2046]], "relaxed_in": "r²SCAN+U (U = 3 eV on Cu)", "starting_structure": "a calculated one from the Alexandria database"}, "ground_state": {"method": "r²SCAN+U", "program": "dft", "energy_above_hull_meV_per_atom": 118, "magnetic_order": "antiferromagnetic"}, "notes_on_the_results": {"notes": ["In 10²¹ V/m², Vzz comes out as −34.7 (asymmetry 0.00) at Pd. That isn't given as a value, since it's what is left of large parts that cancel, on which our codes have disagreed.", "By Löwdin's projections, Cu's d orbitals hold 9.17 electrons, and dxy + dx²−y² − (dxz + dyz)/2 − dz² is −0.74, with z along the axis of Vzz. These counts move charge from anions to cations, so they compare only between sites with like neighbours, and to about 0.03 electron. A positive imbalance makes Vzz more positive, but uneven p orbitals, which aren't counted, often outweigh it.", "The remaining notes are on the crystal's structure and ground state.", "The crystal's relaxation moved far from the starting structure.", "The electrons with a U may settle in several states, and this is the lowest that a search found in this cell."]}, "run_times": {"this_property": ["r²SCAN+U single point with electric field gradients (36 atoms, 72 k-points, spin-polarised): 50 s on 16 vCPUs (AMD EPYC).", "r²SCAN+U single point (36 atoms, 72 k-points, spin-polarised): 61 s on 16 vCPUs (AMD EPYC).", "Together these used 30 vCPU-minutes."]}}